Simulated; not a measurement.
{"formula": "GdNi4RhH7", "space_group": "F-43m", "property": "relaxed structure and formation energy", "method": {"name": "r²SCAN", "program": "dft", "known_error": "On compounds other than oxides and halides in our tests, it missed measured formation enthalpies by 0.06 eV per atom and volumes by 1.6% on average. Its competing phases and elements may have used any of our builds. Put on one zero, their energies agreed within 0.13 meV per atom in nine of ten, but about one magnetic run in fifty ended in another state."}, "notes": ["A learned potential took the relaxation's first steps, and DFT finished it. No distortion of lower symmetry was looked for, except any that an order of spins or orbitals brings, so the crystal may be unstable against one.", "The hull is built from a list of measured and predicted phases of these elements, in the same method. Most of those were relaxed by a learned potential and then loosely by DFT, which in a few left the potential's cell as it was.", "In our tests the cohesive energies of 22 transition metals missed by 0.4 eV per atom on average, and a compound carries its elements' errors in proportion.", "The states at the Fermi level are averaged over about 0.1 eV.", "The formation energy leaves out zero-point energy, which matters with so much hydrogen.", "A label such as H1 counts that element's sites, in the structure's order.", "Our list of phases has no other structure of this formula, so none was compared.", "r²SCAN can choose the wrong magnetic order in a metal."], "caution": "Some of these results are doubtful; see the notes after them.", "structure": {"cell": {"a": 7.426}, "sites": [["Gd", "4a", 0, 0, 0], ["Ni", "16e", 0.6257, 0.6257, 0.6257], ["Rh", "4c", 0.25, 0.25, 0.25], ["H", "4b", 0.5, 0.5, 0.5], ["H", "24g", 0.0084, 0.25, 0.25]], "relaxed_in": "r²SCAN", "before_relaxation": {"source": "a calculated one, made by putting other elements into a structure from the Materials Project or the Crystallography Open Database and relaxing it with the learned potential PET-OMat", "space_group": "F-43m", "cell": {"a": 7.463}, "sites": [["Gd", "4a", 0, 0, 0], ["Ni", "16e", 0.6265, 0.6265, 0.6265], ["Rh", "4c", 0.25, 0.25, 0.25], ["H", "4b", 0.5, 0.5, 0.5], ["H", "24g", 0.0102, 0.25, 0.25]]}}, "values": {"formation_energy_eV_per_atom": -0.299, "energy_above_hull_meV_per_atom": 0, "cohesive_energy_eV_per_atom": 3.72, "band_gap_eV": 0.0, "states_at_fermi_level_per_eV_per_atom": 0.26, "unenhanced_sommerfeld_coefficient_mJ_per_K2_per_mol_of_atoms": 0.62, "density_g_per_cm3": 8.14, "volume_Å3_per_atom": 7.87, "magnetic_order": "ferrimagnetic", "kind_of_order_is_decided_in_this_method": false, "net_moment_μB_per_formula_unit": 6.18, "dimensions_of_bonding": 3, "is_polar": false, "nearest_neighbours_Å": {"Ni–H": 1.62, "Rh–H": 1.79, "Gd–H": 2.63}, "neighbours": {"Gd": "12 H at 2.63 Å, 12 Ni at 3.08 Å and 4 Rh at 3.22 Å [GdH₁₂ cuboctahedron]", "Ni": "4 H (1 at 1.62 and 3 at 1.64 Å), 6 Ni (3 at 2.61 and 3 at 2.64 Å), 3 Gd at 3.08 Å and 3 Rh at 3.08 Å [NiH₄ tetrahedron]", "Rh": "6 H at 1.79 Å, 12 Ni at 3.08 Å and 4 Gd at 3.22 Å [RhH₆ octahedron]", "H1": "4 Ni at 1.62 Å", "H2": "2 Ni at 1.64 Å, 1 Rh at 1.79 Å and 2 Gd at 2.63 Å"}, "lowest_mixture_of_other_formulas": [{"formula": "GdNi2H6", "space_group": "P6/mmm", "share_of_atoms": 0.692, "formation_energy_eV_per_atom": -0.412, "structure_is_by_analogy": true}, {"formula": "Ni4Rh", "space_group": "I4/m", "share_of_atoms": 0.192, "formation_energy_eV_per_atom": -0.002, "structure_is_from": "Alexandria"}, {"formula": "Rh3H8", "space_group": "I4/mmm", "share_of_atoms": 0.106, "formation_energy_eV_per_atom": -0.03, "structure_is_from": "our own calculations"}, {"formula": "Rh", "share_of_atoms": 0.01}], "energy_above_that_mixture_meV_per_atom": -10}, "notes_on_the_results": {"notes": ["Through its 12 H, Gd shares faces with 4 Rh, edges with 12 Ni, and corners with 12 Gd. Through its 4 H, Ni shares edges with 3 Gd, and corners with 6 Ni (Ni–H–Ni 105 to 109°) and 3 Rh. Through its 6 H, Rh shares faces with 4 Gd, and corners with 12 Ni.", "The formation energy is relative to ferromagnetic hcp Gd, ferromagnetic fcc Ni, fcc Rh and H₂ molecules.", "The magnetic order is undecided, since the lowest states are too close to rank with confidence."]}, "run_times": {"relaxation_and_ground_state": ["r²SCAN single point, 8 runs (13 atoms, spin-polarised): from 13 s (5×5×5 k-mesh) to 39 s (1,024 k-points) on 4 vCPUs (Intel Xeon), summing to 3.1 min.", "r²SCAN single point, 9 runs (spin-polarised): from 18 s (13 atoms, 432 k-points, light settings) to 3.8 min (26 atoms, 512 k-points) on 16 vCPUs (Intel Xeon), summing to 10 min.", "r²SCAN relaxation (13 atoms, 7×7×7 k-mesh, spin-polarised, 6 steps): 9 s on 16 vCPUs (Intel Xeon).", "r²SCAN single point with band energies (13 atoms, 1,024 k-points, bands at 83 k-points, spin-polarised): 18 s on 16 vCPUs (Intel Xeon).", "Together these used 3.1 vCPU-hours."]}}